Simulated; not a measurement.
{"formula": "Pb2Cd3(SeO3)4I2", "space_group": "P2/c", "property": "refractive index and optical absorption", "method": {"name": "r²SCAN with spin–orbit coupling, by independent particles, with the shift that would give HSE06's gap without the coupling, and without excitons, local fields or phonons", "program": "dft", "known_error": "In our tests it missed 15 measured gaps of compounds of Tl, Pb or Bi by 0.4 eV on average, mostly too low, and eight refractive indices were 4% too high."}, "notes": ["Each transition is smeared by 0.1 eV, which limits how well an onset is placed.", "Local fields, which are strong in a molecule or a molecular ion, would lower the index most along its bonds, and can halve the birefringence.", "In our tests on five halides of Tl or Pb, HSE06's gap with the coupling was 0.4 to 1.0 eV narrower than the measured one.", "The remaining notes are on the crystal's structure and ground state.", "The gap in r²SCAN is typically 20 to 30% too narrow, by our tests.", "With spin–orbit coupling a gap in r²SCAN is usually too narrow, so it needn't be nearer the real one than the gap without."], "caution": "The crystal's structure or ground state is in some doubt; see the notes after the results.", "values": {"refractive_index_at_long_wavelengths": 2.06, "electronic_permittivity": 4.23, "refractive_index_at_589_nm": 2.14, "refractive_index_at_589_nm_by_polarisation": {"at 52° from c": 2.05, "at 23° from a": 2.17, "along b": 2.2}, "birefringence_at_long_wavelengths": 0.129, "birefringence_at_589_nm": 0.15, "abbe_number": 16, "onset_of_direct_absorption_at_1_per_μm_eV": 3.65, "onset_above_band_gap_eV": 0.08, "onset_of_direct_absorption_at_10_per_μm_eV": 3.91, "direct_absorption_at_589_nm_per_μm": 0, "efficiency_of_an_ideal_solar_cell_0.5_μm_thick_by_direct_absorption_percent": 0.8}, "structure": {"cell": {"a": 11.211, "b": 5.42, "c": 16.746, "beta": 118.21}, "sites": [["Pb", "4g", 0.2942, 0.25, 0.0048], ["Cd", "2e", 0, 0.8143, 0.25], ["Cd", "4g", 0.0065, 0.2877, 0.0919], ["Se", "4g", 0.2026, 0.2394, 0.629], ["Se", "4g", 0.2303, 0.2477, 0.3454], ["I", "4g", 0.491, 0.2413, 0.8954], ["O", "4g", 0.0738, 0.317, 0.6507], ["O", "4g", 0.1483, 0.0265, 0.0676], ["O", "4g", 0.1368, 0.1561, 0.2372], ["O", "4g", 0.1566, 0.0455, 0.3908], ["O", "4g", 0.1561, 0.4486, 0.5408], ["O", "4g", 0.1558, 0.4886, 0.8567]], "relaxed_in": "r²SCAN", "starting_structure": "a calculated one from the Materials Project"}, "ground_state": {"method": "r²SCAN", "program": "dft", "energy_above_hull_meV_per_atom": 0, "magnetic_order": "none"}, "notes_on_the_results": {"notes": ["Every transition is moved up by 0.57 eV, which without the coupling would make the least direct gap 4.02 eV, as in HSE06. The coupling narrows r²SCAN's least direct gap by 0.45 eV, to 3.00 eV, which the shift makes 3.58 eV. The band gap is taken as 3.58 eV too, since the change in r²SCAN's would leave the one in HSE06 at 3.59 eV, above that direct gap.", "Some polarisation reaches 1 per μm at 3.60 eV, and at 3.72 eV all of them do, a spread of 0.11 eV. The first polarisation lies at 20° from c and the last along b, 90° apart.", "Up to 11 eV, the mean ε₂, smoothed by 0.1 eV, has peaks of 3.4 at 4.4 eV and 5.2 at 6.5 eV.", "Without the coupling, by the same functional and shift, absorption would reach 1 per μm at 4.14 eV, which is 0.17 eV above its band gap of 3.97 eV; the spread between polarisations would be 0.37 eV; the index at 589 nm would be 2.10; the Abbe number would be 20.2; a film's efficiency would be 0.0%.", "The remaining notes are on the crystal's structure and ground state.", "The ground state's band edges weren't searched for again with spin–orbit coupling, so its gap with that may be too wide."]}, "run_times": {"this_property": ["r²SCAN single point, 2 runs (46 atoms): 15 s (12 k-points) and 35 s (48 k-points) on 16 vCPUs (Intel Xeon).", "HSE06 single point with band energies (46 atoms, 8 k-points, bands at 6 k-points): 91 s on 32 vCPUs (Intel Xeon).", "r²SCAN+SOC single point with band energies (46 atoms, 12 k-points, with a search for the band edges over many further k-points): 42 s on 16 vCPUs (AMD EPYC).", "r²SCAN+SOC single point with independent-particle optics (46 atoms, 18 k-points, 144-point k-mesh for the optics, 862 bands): 18 min on 16 vCPUs (AMD EPYC).", "r²SCAN single point with independent-particle optics, 2 runs (46 atoms, 431 bands): 2.1 min (18 k-points, 144-point k-mesh for the optics) and 4.4 min (24 k-points, 12-point k-mesh for the optics, k·p interpolation between the k-points) on 16 vCPUs.", "Together these used 7.7 vCPU-hours."]}}